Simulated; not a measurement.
{"formula": "Na3CePa2Se6", "space_group": "C2/m", "property": "magnetic ground state among collinear orders", "method": {"name": "r²SCAN+rVV10", "program": "dft", "known_error": "On compounds of Ce, Yb and the actinides in our tests, it told rightly whether a magnet has a net moment or is an antiferromagnet in 29 of 41, and gave moments to 30 of 43 that have no magnetic order. Its competing phases and elements may have used any of our builds. Put on one zero, their energies agreed within 0.13 meV per atom in nine of ten, but about one magnetic run in fifty ended in another state."}, "notes": ["The moments are spins alone, and a site's is that within a sphere whose radius is about 0.4 of its atom's shortest bond.", "The values with spin–orbit coupling rest on a further run, with no atom moved and the spins started along c. All the others leave it out. A small change in Ce's spin doesn't show that the coupling matters little.", "Few compounds of Pa have been made, so a missing competing phase is likelier than usual.", "r²SCAN leaves the 4f electron of trivalent Ce at the Fermi level, which can make an insulator a metal. A partly filled 4f shell has several states in r²SCAN, and a calculation can end in one that is up to 0.1 eV per atom above the lowest.", "A partly filled 5f shell has several states in r²SCAN, and a calculation can end in one that is up to 0.1 eV per atom above the lowest, with another gap and another ranking of the magnetic orders.", "The moments on protactinium are the spins alone, without the orbital moment, which opposes the spin and is usually as large or larger. The real moments on protactinium, and their order, may be quite different, or they may vanish.", "r²SCAN puts the filled 5f levels of protactinium too high and the empty ones too low, which can close a gap.", "r²SCAN+rVV10 can give a metal moments that are too large, or that the real one lacks, and can choose the wrong order.", "The moment on Ce is the spin alone, without the orbital moment, which opposes the spin and is usually larger."], "caution": "Some of these results are doubtful; see the notes after them.", "structure": {"cell": {"a": 7.216, "b": 12.514, "c": 7.387, "beta": 109.03}, "sites": [["Na", "2a", 0, 0, 0], ["Na", "4g", 0, 0.3349, 0], ["Ce", "2d", 0, 0.5, 0.5], ["Pa", "4h", 0, 0.1648, 0.5], ["Se", "4i", 0.2423, 0, 0.7457], ["Se", "8j", 0.2496, 0.1711, 0.2583]], "relaxed_in": "r²SCAN+rVV10", "starting_structure": "a calculated one from the Alexandria database"}, "values": {"magnetic_order": "antiferromagnetic", "kind_of_order_is_decided_in_this_method": true, "net_moment_μB_per_formula_unit": 0.0, "site_moments_μB": {"Ce": [1.15, -1.15], "Pa": [1.32, -1.32]}, "with_spin_orbit": {"sizes_of_spin_moments_μB": {"Ce": 1.15, "Pa": 1.2}}, "without_it_on_the_same_k_points": {"sizes_of_spin_moments_μB": {"Ce": 1.15, "Pa": 1.32}}, "list_of_orders": [{"order": "spins opposed in none of the Pa–Pa pairs at 4.12 Å and half at 7.40 Å", "energy_meV_per_magnetic_atom": -2.3}, {"order": "parallel spins", "energy_meV_per_magnetic_atom": 0}, {"order": "the ground state's order (spins opposed in none of the Pa–Pa pairs at 4.12 Å and all at 7.40 Å)", "energy_meV_per_magnetic_atom": 28}, {"order": "spins opposed in all of the Pa–Pa pairs at 4.12 Å and all at 7.40 Å", "energy_meV_per_magnetic_atom": 48}, {"order": "Ce opposed to Pa (0.8 μB on Ce)", "energy_meV_per_magnetic_atom": 65}]}, "ground_state": {"method": "r²SCAN+rVV10", "program": "dft", "energy_above_hull_meV_per_atom": 39}, "notes_on_the_results": {"notes": ["By their coarse meshes of k-points, the list's energies can be several meV off.", "Pa spins are parallel out to 7.22 Å, and opposed in all of the Pa–Pa pairs at 7.39 Å and in none at 8.31 Å. Ce spins are parallel out to 7.22 Å, and opposed in all of the Ce–Ce pairs at 7.39 Å and in all at 8.48 Å. The spins form alternating (001) layers, 7.0 Å apart.", "This is the lowest state found from 18 collinear starts. The list's distances and energies, per Ce or Pa atom, are from rougher runs with fewer k-points, on the structure relaxed from parallel spins. With the two compared states relaxed and with the full k-points, this state lies 4.1 meV per Ce or Pa atom below parallel spins. The order that is lowest in the list ends 1.9 meV per Ce or Pa atom above this one. The list leaves out further states, from +49 up.", "Spin–orbit coupling takes the ground state's density of states at the Fermi level from 0.31 to 0.38 per eV per atom."]}}